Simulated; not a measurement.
{"material": "amorphous Si₂N₂O", "defect": "Hf in place of Si", "method": "These results are calculated by density functional theory, in the hybrid HSE06 unless a key names another functional. The film is modelled by 6 periodic cells, with no surface, which were chosen from 32 for a low energy, a wide gap and few dangling bonds. First the learned potential PET-MAD-S 1.6 quenched 1 from the melt at about 60 K/ps, with springs to keep hot anions from pairing; learned NEP potentials quenched 5 from the melt at about 4 K/ps and a chosen density, with springs against gas molecules, and the learned PET-MAD-S 1.6 annealed those. r²SCAN then aged each by keeping whichever of over 100 local disturbances lowered it, and r²SCAN+rVV10 relaxed it to zero stress. Plain r²SCAN then relaxed its atoms once more. Each site is a random Si atom of a cell. The film only relaxes about the defect, and isn't melted or annealed with it, so an impurity that was there during growth may be bonded otherwise. Our plane-wave PAW DFT code relaxed each charge at fixed volume and spin, first in r²SCAN (500 eV) from distorted starts and from the neighbouring charges' structures, and then in HSE06 (450 eV) from the best of those, at the k-point (¼, ¼, ¼), with Γ too for the band edges. Spin–orbit coupling and zero-point motion are left out. Charged cells have Kumagai and Oba's correction, and vertical levels that of Gake et al., both in our own code, with the film's dielectric constants from perturbation theory in r²SCAN, at Γ in one to three of its cells.", "known_error": "In our tests, mostly on vacancies, H and main-group guests in oxides and nitrides, a site's thermodynamic level in HSE06 moved by 0.05 eV in VASP at the same structures (root mean square), by 0.2 in a cell four times as large, and by 0.2 with 60% more starts, which moved a mean of six sites by 0.1. Most hardly moved, and a few by 1 eV or more. Those starts moved HSE06's vertical levels by 0.4 eV, and formation energies in both HSE06 and r²SCAN by 0.2, apart from two sites in Si₃N₄. Where we compared them, HSE06's gaps of such cells lay from about 1.5 eV under measured ones (SiO₂ and AlN) to about 1 over (Nb₂O₅), so whether a level near an edge is in a real film's gap isn't settled.", "check_against_measurements": "We found no measured level of an identified defect in an amorphous nitride. In HSE06, eleven vertical levels in amorphous oxides were 0.9 eV from measured absorption, photoemission and detrapping energies (root mean square), which misses our bar of 0.6, though an absorption also has the attraction that these leave out. The error in a change was 1.2 eV, against 2.1 for predicting none. HSE06's thermodynamic levels in two silicate glasses failed against redox potentials in melts: under 80% of pairs were in order, and changes were worse than predicting none. A melt compensates each charge and these cells don't, and the errors follow the defect's charge, by about 1 eV for each unit.", "definitions": "A level is the Fermi level at which two relaxed charges are equal in energy, whatever barrier lies between them. A vertical level keeps the atoms of its first charge, and has no attraction between electron and hole. Each method's edges are its own highest filled and lowest empty levels of the same cell with nothing added. They can be tail states, and they and the film's own traps can lie on the miscoordinated atoms that a fast quench leaves. U is the level at which a charge gains an electron less that at which it loses one. It is given only at sites where every carrier is on or beside the defect, and the spin on the Hf changes in both steps with no bond between anions made or broken, so its mean needn't be the difference of the mean levels. A carrier counts as spread if under about half of it lies in a sphere of 15 atoms' volume. So small a cell can't hold a shallow, hydrogen-like state. A state with no unpaired electron is spin-restricted. Each method has its own state of each charge, which is the lowest that it found, except that one with a spread carrier has to be 0.7 eV lower to count, and one with a carrier trapped elsewhere 0.5 eV. Charges that weren't tried can be lower, as the film itself can trap further carriers. A bond is any contact within 0.45 Å of the covalent radii's sum that no third atom bridges at over 80°. Formation energies have the Fermi level at the method's own valence edge, and exchange atoms with hcp Hf and Si. They leave out what the glass itself gained, where undoing the defect shows a gain. If the Hf held all the change, its formal valence would be the charge plus 4. An atom's spin or share is that in its Voronoi cell.", "charges_tried": ["+1", "0", "−1"], "site": "2 of 6", "place_angstrom": [4.96, 5.7, 8.7], "bonds_of_the_Si_that_was_there_in_r2scan": "N at 1.72, N at 1.74, N at 1.75, N at 1.75 Å", "the_host_cells_atoms_by_number_of_bonds_in_r2scan": {"N": {"3": 44}, "O": {"2": 21, "3": 1}, "Si": {"4": 43, "5": 1}}, "structure_before_relaxing_made_from_the_r2scan_host": {"lattice_angstrom": [[11.263, -0.016, 0.034], [-0.017, 10.903, 0.056], [0.034, 0.056, 10.665]], "positions_angstrom": {"N1": [6.02, 0.72, 3.54], "N2": [8.65, 7.94, 7.77], "N3": [4.71, 7.51, 4.01], "N4": [7.74, 3.04, 8.18], "N5": [6.32, 3.41, 5.76], "N6": [2.37, 7.29, 5.45], "N7": [6.5, 10.7, 0.97], "N8": [9.62, 5.68, 1.91], "N9": [10.69, 3.6, 8.2], "N10": [6.73, 6.62, 5.93], "N11": [1.25, 10.53, 1.09], "N12": [2.36, 8.03, 0.31], "N13": [1.79, 3.39, 8.07], "N14": [4.74, 6.95, 9.86], "N15": [2.64, 7.97, 8.29], "N16": [6.69, 5.69, 8.48], "N17": [4.61, 8.49, 6.54], "N18": [7.08, 6.24, 0.83], "N19": [3.99, 10.61, 2.2], "N20": [11.16, 1.14, 9.6], "N21": [6.16, 3.87, 10.51], "N22": [10.05, 3.63, 3.53], "N23": [0.13, 8.1, 6.72], "N24": [7.45, 0.67, 6.04], "N25": [9.88, 1.01, 4.5], "N26": [3.45, 3.3, 0.99], "N27": [0.91, 2.76, 0.24], "N28": [10.05, 10.53, 7.37], "N29": [9.3, 9.41, 5.38], "N30": [0.41, 9.38, 9.29], "N31": [7.08, 8.58, 10.02], "N32": [9.05, 10.04, 9.87], "N33": [0.37, 3.45, 5.36], "N34": [3.88, 5.75, 7.33], "N35": [4.93, 4.99, 4.56], "N36": [2.87, 6.47, 2.73], "N37": [0.07, 6.18, 4.13], "N38": [4.34, 9.75, 10.13], "N39": [4.14, 2.52, 3.79], "N40": [4.3, 4.11, 8.98], "N41": [4.5, 10.82, 5.25], "N42": [9.05, 2.83, 6.14], "N43": [6.81, 9.15, 4.66], "N44": [0.33, 7.7, 1.61], "O45": [0.87, 5.58, 6.73], "O46": [2.13, 9.99, 6.81], "O47": [8.67, 4.71, 10.08], "O48": [5.34, 8.25, 1.4], "O49": [2.15, 9.01, 3.32], "O50": [10.62, 1.09, 1.84], "O51": [9.45, 7.24, 10.31], "O52": [1.65, 5.37, 0.57], "O53": [4.24, 11.06, 7.78], "O54": [6.55, 0.19, 8.98], "O55": [9.15, 7.69, 3.39], "O56": [7.66, 3.94, 2.01], "O57": [3.64, 3.22, 6.32], "O58": [5.13, 4.85, 2.14], "O59": [8.9, 5.35, 7.1], "O60": [8.79, 10.11, 2.89], "O61": [8.21, 1.54, 2.19], "O62": [2.38, 0.68, 3.57], "O63": [4.5, 1.57, 9.88], "O64": [5.68, 2.27, 1.63], "O65": [7.86, 5.13, 4.17], "O66": [1.39, 3.97, 2.74], "Si67": [9.17, 3.78, 7.54], "Si68": [4.98, 9.83, 1.1], "Si69": [5.76, 7.96, 5.31], "Si70": [3.78, 10.08, 6.59], "Si71": [7.27, 4.25, 9.29], "Si72": [7.35, 10.28, 10.2], "Si73": [10.47, 6.95, 2.75], "Si74": [2.31, 10.43, 2.49], "Si75": [4.16, 0.69, 3.67], "Si76": [7.44, 2.35, 6.53], "Si77": [3.55, 8.22, 9.74], "Si78": [7.74, 6.49, 7.34], "Si79": [1.84, 6.79, 1.35], "Si80": [8.65, 8.37, 9.45], "Si81": [8.77, 5.95, 0.44], "Si82": [2.97, 7.76, 3.92], "Si83": [6.52, 4.7, 1.21], "Si84": [4.6, 3.12, 10.29], "Si85": [6.26, 10.78, 5.0], "Si86": [4.7, 3.4, 5.12], "Si87": [1.82, 3.86, 1.15], "Si88": [3.39, 7.29, 6.86], "Si89": [8.44, 8.99, 4.02], "Si90": [8.8, 4.58, 2.96], "Si91": [10.44, 10.63, 9.03], "Si92": [3.3, 4.08, 7.65], "Si93": [0.54, 2.77, 9.19], "Si94": [6.69, 1.04, 2.08], "Si95": [9.17, 0.13, 5.87], "Si96": [4.92, 0.19, 9.16], "Si97": [4.42, 5.98, 3.3], "Si98": [6.57, 5.06, 5.15], "Si99": [0.39, 1.11, 0.57], "Si100": [9.43, 0.71, 2.86], "Si101": [6.05, 7.44, 0.16], "Si102": [0.29, 4.42, 3.88], "Si103": [0.62, 4.0, 6.96], "Si104": [0.92, 8.96, 0.34], "Si105": [0.73, 6.83, 5.68], "Si106": [1.29, 8.92, 7.8], "Si107": [9.85, 8.82, 6.84], "Si108": [4.48, 3.11, 2.29], "Si109": [10.15, 2.64, 4.91], "Hf110": [4.96, 5.7, 8.7]}}, "gap_in_hse06_ev": 4.63, "gap_in_r2scan_ev": 3.67, "levels": [{"charges": "+1/0", "above_valence_edge_in_hse06_ev": 0.16, "below_conduction_edge_in_hse06_ev": 4.47, "above_valence_edge_in_r2scan_ev": -0.31, "notes_on_hse06": ["Here a carrier lies mainly on the film's atoms beyond the defect's first neighbours at charge +1, in a trap that the film has anyway or that the defect made."]}, {"charges": "0/−1", "above_valence_edge_in_hse06_ev": 4.36, "below_conduction_edge_in_hse06_ev": 0.27, "above_valence_edge_in_r2scan_ev": 3.63}], "vertical_levels": [{"from_charge": "−1", "to_charge": "0", "above_valence_edge_in_hse06_ev": 3.0, "below_conduction_edge_in_hse06_ev": 1.63}], "states_in_hse06": [{"charge": "+1", "unpaired_electrons": 1, "carriers": "some trapped elsewhere in the film", "lowest_of_the_charges_tried_at_fermi_levels": "below 0.16 eV", "formation_energy_in_r2scan_ev": 0.13, "correction_included_in_hse06_ev": 0.55, "bonds_of_the_added_Hf": "N at 2.00, N at 2.02, N at 2.04, N at 2.05, N at 2.42 Å", "atoms_with_most_spin": [{"atom": "N1", "spin": 0.73, "from_the_added_atom_angstrom": 7.3, "bonds": "Si at 1.71, Si at 1.73, Si at 1.96 Å"}], "unpaired_electrons_tried_in_either_method": [1], "starts": {"HSE06": 3, "r²SCAN": 8}, "largest_force_ev_per_angstrom": 0.013, "relaxed_positions_of_atoms_that_moved_over_0.15_angstrom": {"N13": [1.69, 3.31, 7.98], "N14": [4.72, 7.03, 10.13], "N16": [7.05, 5.74, 8.55], "N21": [6.04, 4.06, 10.4], "N34": [3.7, 5.61, 7.26], "N39": [4.28, 2.44, 3.76], "N40": [4.17, 3.73, 8.86], "O47": [8.73, 4.6, 10.26], "O48": [5.49, 8.38, 1.54], "O57": [3.57, 3.09, 6.21], "O59": [8.98, 5.31, 6.88], "O63": [4.63, 1.44, 10.05], "Si71": [7.42, 4.25, 9.33], "Si78": [7.89, 6.48, 7.28], "Si92": [3.21, 3.93, 7.56], "Hf110": [5.05, 5.58, 8.79]}}, {"charge": "0", "unpaired_electrons": 0, "lowest_of_the_charges_tried_at_fermi_levels": "above 0.16 eV and below 4.36 eV", "formation_energy_in_r2scan_ev": -0.17, "bonds_of_the_added_Hf": "N at 2.00, N at 2.03, N at 2.04, N at 2.05, N at 2.42 Å", "unpaired_electrons_tried_in_either_method": [0], "starts": {"HSE06": 1, "r²SCAN": 7}, "largest_force_ev_per_angstrom": 0.015, "relaxed_positions_of_atoms_that_moved_over_0.15_angstrom": {"N13": [1.7, 3.3, 7.98], "N14": [4.72, 7.02, 10.13], "N16": [7.06, 5.74, 8.56], "N21": [6.04, 4.06, 10.39], "N34": [3.69, 5.6, 7.27], "N40": [4.18, 3.73, 8.87], "O47": [8.74, 4.6, 10.26], "O48": [5.49, 8.38, 1.55], "O57": [3.58, 3.09, 6.23], "O59": [8.99, 5.32, 6.89], "O63": [4.62, 1.44, 10.03], "Si71": [7.42, 4.25, 9.33], "Si78": [7.89, 6.48, 7.29], "Si92": [3.21, 3.93, 7.57], "Si101": [6.09, 7.53, 0.29], "Hf110": [5.05, 5.58, 8.79]}}, {"charge": "−1", "unpaired_electrons": 1, "carriers": "on or beside the defect", "lowest_of_the_charges_tried_at_fermi_levels": "above 4.36 eV", "formation_energy_in_r2scan_ev": 3.46, "correction_included_in_hse06_ev": -0.01, "bonds_of_the_added_Hf": "N at 2.03, N at 2.05, N at 2.07, N at 2.12, N at 2.64 Å", "atoms_with_most_spin": [{"atom": "Hf110", "spin": 0.39}, {"atom": "Si88", "spin": 0.22, "from_the_added_atom_angstrom": 2.7, "bonds": "N at 1.69, N at 1.78, N at 1.81, N at 1.82 Å"}], "other_minima": [{"uncorrected_energy_over_this_in_hse06_ev": -0.3, "unpaired_electrons": 1, "carriers": "some trapped elsewhere in the film"}], "unpaired_electrons_tried_in_either_method": [1], "starts": {"HSE06": 2, "r²SCAN": 9}, "largest_force_ev_per_angstrom": 0.014, "relaxed_positions_of_atoms_that_moved_over_0.15_angstrom": {"N13": [1.67, 3.2, 7.95], "N14": [4.69, 6.98, 10.2], "N16": [7.0, 5.77, 8.54], "N21": [6.05, 4.02, 10.42], "N34": [3.49, 5.48, 7.16], "N40": [4.16, 3.77, 8.85], "O45": [0.71, 5.6, 6.74], "O47": [8.7, 4.62, 10.23], "O48": [5.51, 8.39, 1.56], "O57": [3.65, 2.94, 6.25], "O59": [8.97, 5.33, 6.9], "O63": [4.61, 1.46, 10.01], "Si88": [3.44, 7.16, 6.95], "Si92": [3.19, 3.84, 7.53]}}]}